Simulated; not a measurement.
{"formula": "CuC3N3H4Br", "space_group": "P-1", "property": "relaxed structure and formation energy", "method": {"name": "r²SCAN+rVV10", "program": "dft", "known_error": "On molecular and organic crystals with hydrogen in our tests, none with a Hubbard U, it put 14 formation energies 0.1 eV per atom below their measured enthalpies, and made volumes 5% too small, on average. Its competing phases and elements may have used one too. Put on one zero, their energies agreed within 0.13 meV per atom in nine of ten, but about one magnetic run in fifty ended in another state."}, "notes": ["A learned potential took the relaxation's first steps, and DFT finished it. No distortion of lower symmetry was looked for, except any that an order of spins or orbitals brings, so the crystal may be unstable against one.", "The hull is built from a list of measured and predicted phases of these elements, in the same method. Most of those were relaxed by a learned potential and then loosely by DFT, which in a few left the potential's cell as it was.", "In our tests the cohesive energies of 22 transition metals missed by 0.4 eV per atom on average, and a compound carries its elements' errors in proportion.", "The formation energy leaves out zero-point energy, which matters with so much hydrogen.", "An organic compound can lie far above the hull and still keep, since its bonds change only over high barriers.", "A label such as C1 counts that element's sites, in the structure's order.", "The formation energy is relative to fcc Cu, graphite, N₂ molecules, H₂ molecules and solid Br₂.", "Our list of phases has no other structure of this formula, so none was compared.", "r²SCAN binds monovalent Cu in halides too weakly against divalent Cu and the metal, by 0.3 to 0.5 eV for each Cu atom in our tests against measurement. So it makes the real CuCl, CuBr and CuI unstable, and halides with less Cu too stable.", "r²SCAN+rVV10 puts Cu's and Ag's filled d levels too high, so such a compound's gap is typically 0.6 to 1.1 eV too narrow, and can close."], "structure": {"cell": {"a": 6.063, "b": 6.665, "c": 7.411, "alpha": 83.05, "beta": 71.29, "gamma": 86.72}, "sites": [["Cu", "2i", 0.0165, 0.2598, 0.4766], ["C", "2i", 0.2836, 0.8064, 0.7632], ["C", "2i", 0.3447, 0.1275, 0.6948], ["C", "2i", 0.4446, 0.0528, 0.0899], ["N", "2i", 0.1667, 0.8753, 0.6461], ["N", "2i", 0.2047, 0.0816, 0.6033], ["N", "2i", 0.3982, 0.9595, 0.7964], ["H", "2i", 0.291, 0.6523, 0.8252], ["H", "2i", 0.282, 0.9807, 0.1777], ["H", "2i", 0.4135, 0.2749, 0.6895], ["H", "2i", 0.4101, 0.2125, 0.0547], ["Br", "2i", 0.2244, 0.5438, 0.2511]], "relaxed_in": "r²SCAN+rVV10", "before_relaxation": {"source": "a measured one from the Crystallography Open Database", "space_group": "P-1", "cell": {"a": 6.301, "b": 6.736, "c": 7.318, "alpha": 83.08, "beta": 71.85, "gamma": 86.45}, "sites": [["Cu", "2i", 0.017, 0.2691, 0.4705], ["C", "2i", 0.2758, 0.8121, 0.7707], ["C", "2i", 0.336, 0.1264, 0.6946], ["C", "2i", 0.4489, 0.0499, 0.0916], ["N", "2i", 0.1556, 0.8776, 0.6579], ["N", "2i", 0.1937, 0.0809, 0.6091], ["N", "2i", 0.3922, 0.962, 0.797], ["H", "2i", 0.2804, 0.679, 0.8258], ["H", "2i", 0.3108, 0.9834, 0.1696], ["H", "2i", 0.391, 0.2549, 0.686], ["H", "2i", 0.4117, 0.1904, 0.0588], ["Br", "2i", 0.2448, 0.5412, 0.26]]}}, "values": {"formation_energy_eV_per_atom": -0.076, "energy_above_hull_meV_per_atom": 232, "cohesive_energy_eV_per_atom": 4.45, "band_gap_eV": 2.48, "gap_is_direct": false, "least_direct_gap_eV": 2.55, "density_g_per_cm3": 2.66, "volume_Å3_per_atom": 11.73, "magnetic_order": "none", "dimensions_of_bonding": 2, "is_polar": false, "nearest_neighbours_Å": {"C–H": 1.08, "C–N": 1.31, "Cu–N": 1.96, "Cu–Br": 2.47}, "neighbours": {"Cu": "2 N at 1.96 Å (116° apart) and 2 Br at 2.47 and 2.54 Å [CuN₂Br₂ tetrahedron, angles 99 to 116°]", "C1 and C2": "1 H at 1.08 Å and 2 N at 1.31 to 1.36 Å (N–C–N 110°)", "C3": "2 H at 1.09 Å (109° apart), 1 N at 1.45 Å and 1 C at 1.52 Å (N–C–C 110°)", "N1 and N2": "1 C at 1.31 Å, 1 N at 1.39 Å (C–N–N 107°) and 1 Cu at 1.96 Å", "N3": "3 C (1 at 1.35, 1 at 1.36 and 1 at 1.45 Å)", "H1, H2, H3 and H4": "1 C at 1.08 to 1.09 Å", "Br": "2 Cu at 2.47 and 2.54 Å (81° apart)"}, "shortest_distances_of_other_pairs_Å": {"Cu–Cu": 3.25}, "lowest_mixture_of_other_formulas": [{"formula": "NH4Br", "space_group": "P-43m", "share_of_atoms": 0.5, "formation_energy_eV_per_atom": -0.6, "structure_is_from": "the Materials Project"}, {"formula": "C", "share_of_atoms": 0.25}, {"formula": "N2", "space_group": "P4_2/mnm", "share_of_atoms": 0.167, "formation_energy_eV_per_atom": -0.047, "structure_is_from": "the Materials Project"}, {"formula": "Cu", "share_of_atoms": 0.083}], "energy_above_that_mixture_meV_per_atom": 232}, "measured": ["Measured at 203 K: a = 6.301 Å, b = 6.736 Å, c = 7.318 Å, α = 83.08°, β = 71.85° and γ = 86.45° (Habib et al., Inorganic Chemistry, 2009; COD 4301603). The relaxed volume is 3.9% smaller. In the measured cell, the relaxed fractional coordinates put every atom but H within 0.16 Å of its measured place, and every H within 0.22 Å. A measured place of H is often rough, above all where it was found with X-rays, which hardly see H and put it too near the atom that it is bonded to.", "Measured: volume 12.20 Å³/atom (203 K, diffraction)."], "notes_on_the_results": {"notes": ["Through its 2 N and 2 Br, Cu shares an edge with 1 Cu. That count leaves out C.", "The strongest bonds, judged by their lengths, form layers, and the shortest contact between those is H–Br at 2.74 Å. Between atoms other than H it is N–N at 3.19 Å.", "No moments survive from a start with parallel spins.", "The band gap is indirect, from the zone-boundary point k = (0.5, 0.5, 0.5) to the zone-boundary point k = (0.5, 0, 0.5). The least direct gap lies at a point near k = (0.46, −0.34, 0.49). Here k is in the reciprocal axes of the conventional cell."]}, "run_times": {"relaxation_and_ground_state": ["The learned potential PET-MAD, first guess at the structure, which DFT may not use (24 atoms): 12 s on 4 vCPUs (AMD EPYC).", "r²SCAN+rVV10 single point (24 atoms, 36 k-points, spin-polarised): 10 s on 16 vCPUs (AMD EPYC).", "r²SCAN+rVV10 relaxation, 2 runs (24 atoms): 13 s (144 k-points, 2 steps) and 24 s (36 k-points, 14 steps) on 16 vCPUs (AMD EPYC).", "r²SCAN+rVV10 single point with band energies, 3 runs (24 atoms, 36 k-points): from 11 s (bands at 61 k-points) to 14 s (bands at 155 k-points) on 16 vCPUs (AMD EPYC), summing to 37 s.", "Together these used 23 vCPU-minutes."]}}